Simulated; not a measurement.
{"material": "amorphous SiO₂/largely crystalline HfO₂ with an oxide layer of 75% Mo and 25% V", "family": "dipole layers between amorphous silica and largely crystalline hafnia", "design": {"dopant": "V", "codopant": "Mo", "share": 75}, "added_cations_1e14_per_cm2": {"Mo": 5.44, "V": 1.81}, "method": "Learned potentials made this structure. NEP89 quenched the two films, and PET-MAD relaxed them, and then, with every mass set to 25 u, melted the middle of the stack at 5000 K, held it at 3200 K for 4.5 ps, cooled it to 1400 K in 9 ps and then to 100 K, and relaxed it. r²SCAN at 500 eV (PAW, Γ point, dipole correction) then relaxed it for up to 12 steps, towards 0.12 eV/Å. Atoms tagged 0 stayed where the potentials put them, and those tagged 2 moved as one body. The undoped stacks' and crystalline oxides' values were calculated beforehand in the DFT code, with the same PAW files. A threshold shift is the vacuum step of a blank, which is the same stack with a layer of HfO₂, less this stack's.", "check_against_measurements": "This method missed its check: for six elements, differences between mean shifts were 0.32 V off, where 0.25 was allowed and predicting no change gives 0.44. That supports a large change's direction, and not its size. The other quantities are unchecked. No measured shift was compared for Mo. No measured shift was compared for V.", "limits": "There is no silicon channel, gate metal or fixed charge, and the layer was put at the interface by hand. The potentials have no explicit long-range electrostatics. PET-MAD's energies favour large dipoles more than r²SCAN's do, so it probably exaggerates differences between layers. The slab's free faces can set its gap. The melt's height is fixed by an assumed volume for each oxide, which the added thickness mostly repeats.", "note": "This is one small glass. Its step scatters from glass to glass by 0.6 to 1.2 V, depending on the layer, so only the mean of many is a prediction. A state's shares are as the DFT code divides it among the atoms, and another division would give other shares.", "zero_of_the_shifts": "The blank only adds HfO₂ to HfO₂, which should shift nothing, yet its vacuum step lies 0.26 ± 0.05 V from that of the stack with no layer, for an unknown cause. So the zero of these shifts is unsure by about that much, and those from the blank were mostly more negative than the measured ones. This layer's mean shift is negative from the blank and positive from the stack with no layer, so the calculation doesn't show which way it moves a threshold.", "threshold_shift_of_all_cells_V": {"mean": -0.216, "standard_error": 0.086, "cells": 121, "mean_from_the_stack_with_no_layer": 0.033}, "r2SCAN": {"vacuum_step_hafnia_less_silica_eV": -0.4, "slab_gap_eV": 1.668, "highest_filled_state_shares": {"Si": 0.0, "O": 0.95, "Hf": 0.05, "Mo": 0.0, "V": 0.0}, "lowest_empty_state_shares": {"Si": 0.01, "O": 0.28, "Hf": 0.0, "Mo": 0.08, "V": 0.64}, "threshold_shift_V": -0.867, "largest_force_left_eV_per_angstrom": 0.113, "dopants": {"Mo": {"effective_coordination_number": 3.69, "oxygen_bond_angstrom": 1.766, "share_of_its_oxygens_on_Si": 0.17, "share_of_its_oxygens_on_Hf": 0.26}, "V": {"effective_coordination_number": 3.6, "oxygen_bond_angstrom": 1.72, "share_of_its_oxygens_on_Si": 0.22, "share_of_its_oxygens_on_Hf": 0.22}}, "Si_O_Si_bridges": 44, "oxygens_on_one_Si": 8, "O_O_bonds": 0}, "structure_from_the_learned_potentials": {"cell_angstrom": [10.5, 10.5, 31.0], "elements": "Si O Si O O O O O O Si O O Si O O O Si O O O Si O O O Si O O O O O Si O Si Si Si Si Si Si O O O O O Si Si O O O Si O O Si O Si Si O O Si O Si O O O O Si O O O O O Si O O O O Hf O O O O Hf O O Hf O Hf Hf O O O O O Hf O Hf O Hf O Hf Hf Hf O Hf O Hf O Hf O Hf O O Hf O O Hf O Hf O O O O O O Hf Hf Hf Hf O O O O Hf O O O O O O O O O Hf O O Mo O O O O V O O Mo Mo O V O O O O O O Mo Mo O O O O O O O O Mo O O", "tags": "1101011001111011100000001111101011110001110010010010100110011011100100011222211212221212111121121112121222112221121122111211122112222222111122121111111111111111111111111111111", "positions_angstrom": [[9.898, 4.521, 13.37], [2.838, 0.251, 17.239], [9.562, 9.841, 6.655], [10.288, 8.241, 11.982], [8.583, 8.67, 6.047], [10.49, 3.644, 12.149], [9.445, 2.716, 16.892], [3.155, 3.699, 8.21], [9.185, 4.072, 5.95], [2.563, 5.912, 11.288], [2.887, 0.444, 10.074], [1.297, 8.864, 9.968], [7.957, 7.776, 9.737], [2.905, 9.26, 7.942], [3.928, 8.572, 10.251], [5.316, 3.394, 9.715], [2.747, 9.419, 9.52], [1.441, 1.63, 7.645], [7.373, 2.01, 6.129], [2.531, 6.176, 7.66], [7.741, 3.559, 6.581], [5.068, 5.57, 7.939], [2.299, 7.861, 5.719], [6.284, 1.317, 8.401], [3.219, 0.81, 11.629], [1.322, 3.02, 9.964], [9.542, 7.49, 9.577], [1.755, 2.313, 16.329], [7.97, 0.009, 13.28], [8.574, 0.166, 7.672], [6.956, 7.819, 11.83], [7.752, 3.458, 8.236], [3.981, 8.441, 11.879], [6.706, 2.663, 9.195], [2.43, 1.788, 17.761], [5.59, 2.812, 11.232], [7.122, 0.737, 7.144], [2.515, 6.272, 6.042], [0.587, 4.054, 7.665], [3.384, 9.878, 12.424], [4.619, 1.626, 11.714], [3.544, 5.682, 10.037], [2.121, 0.061, 5.741], [1.067, 1.28, 6.076], [9.544, 7.571, 13.241], [4.037, 5.784, 5.565], [10.129, 0.573, 5.742], [1.099, 6.33, 10.72], [3.575, 5.255, 8.494], [0.416, 9.106, 7.166], [2.789, 6.33, 19.876], [7.108, 8.424, 6.746], [10.2, 6.098, 13.438], [5.492, 5.781, 6.379], [1.964, 9.177, 6.616], [7.629, 8.964, 10.841], [5.497, 8.185, 12.378], [1.657, 3.068, 8.382], [7.347, 8.009, 8.305], [1.446, 3.214, 11.561], [7.112, 6.663, 10.635], [6.373, 9.893, 6.586], [3.111, 7.108, 12.25], [2.423, 4.453, 11.996], [0.318, 7.734, 10.542], [0.985, 2.749, 5.367], [1.237, 5.369, 5.494], [7.113, 2.318, 10.766], [6.233, 7.219, 6.113], [6.572, 4.59, 6.053], [0.334, 4.105, 6.064], [7.947, 7.36, 13.019], [4.047, 9.486, 21.933], [2.357, 8.252, 23.812], [0.594, 3.319, 25.627], [4.106, 7.139, 24.099], [5.852, 5.732, 23.613], [0.788, 1.641, 21.853], [3.988, 1.582, 21.947], [7.61, 0.512, 25.564], [5.74, 0.165, 21.536], [4.102, 3.323, 25.626], [0.601, 0.51, 25.57], [4.1, 1.888, 24.101], [6.16, 6.922, 17.169], [0.606, 7.136, 24.106], [9.275, 5.504, 21.444], [7.598, 3.322, 25.623], [1.292, 1.682, 18.867], [7.628, 8.861, 18.063], [0.512, 9.622, 21.79], [3.689, 0.504, 19.713], [9.348, 4.471, 25.2], [2.244, 8.974, 20.206], [5.906, 5.464, 21.525], [2.344, 0.475, 23.615], [9.352, 0.262, 21.549], [0.854, 7.369, 18.408], [7.677, 2.769, 20.292], [2.348, 4.471, 25.2], [2.344, 0.138, 21.511], [5.85, 3.003, 23.805], [0.371, 8.167, 20.282], [4.099, 5.762, 25.567], [0.596, 1.885, 24.098], [4.112, 8.571, 25.627], [7.562, 8.232, 20.176], [0.612, 6.895, 21.853], [5.851, 4.472, 25.194], [7.606, 8.571, 25.625], [5.857, 8.255, 23.804], [4.022, 8.048, 20.42], [0.502, 4.425, 21.679], [9.349, 5.731, 23.62], [2.425, 5.227, 21.553], [2.399, 3.541, 20.404], [9.359, 9.724, 25.196], [9.36, 8.253, 23.812], [4.289, 4.273, 21.703], [1.005, 4.523, 18.401], [7.649, 1.636, 22.011], [0.611, 8.568, 25.633], [4.161, 6.79, 21.986], [4.244, 2.761, 20.182], [0.44, 3.024, 20.13], [7.601, 1.887, 24.094], [5.859, 9.721, 25.196], [7.495, 6.918, 21.928], [5.579, 4.002, 12.323], [5.854, 0.479, 23.613], [7.597, 5.764, 25.572], [7.606, 7.138, 24.1], [4.103, 0.512, 25.569], [2.347, 2.999, 23.815], [9.355, 0.478, 23.609], [2.342, 5.727, 23.617], [3.991, 5.285, 17.798], [9.296, 9.476, 19.862], [9.172, 6.922, 20.018], [7.564, 9.625, 21.664], [0.6, 5.76, 25.577], [2.358, 9.721, 25.201], [9.684, 8.629, 14.469], [9.348, 3.006, 23.807], [5.868, 8.552, 16.343], [7.127, 8.802, 15.165], [8.318, 4.251, 13.51], [5.922, 6.67, 19.793], [7.546, 4.313, 21.729], [4.085, 10.117, 18.229], [7.725, 1.377, 18.536], [5.506, 10.232, 17.185], [0.057, 2.37, 15.698], [6.499, 4.15, 13.94], [9.4, 1.688, 20.198], [8.65, 10.09, 14.624], [4.498, 8.313, 15.411], [10.141, 0.012, 17.456], [3.906, 8.451, 18.244], [9.196, 4.148, 19.864], [6.595, 4.317, 17.209], [5.88, 5.508, 14.723], [1.905, 5.977, 18.008], [8.454, 10.493, 17.762], [5.882, 4.147, 19.703], [6.188, 2.766, 14.845], [5.939, 1.644, 20.203], [2.045, 1.816, 12.174], [5.698, 9.221, 20.019], [7.912, 0.402, 16.059], [3.735, 2.602, 18.187], [2.011, 6.086, 16.326], [5.692, 5.387, 18.14], [10.031, 0.978, 14.718], [0.115, 3.885, 14.698]]}, "structure_after_r2SCAN": {"cell_angstrom": [10.5, 10.5, 31.0], "elements": "Si O Si O O O O O O Si O O Si O O O Si O O O Si O O O Si O O O O O Si O Si Si Si Si Si Si O O O O O Si Si O O O Si O O Si O Si Si O O Si O Si O O O O Si O O O O O Si O O O O Hf O O O O Hf O O Hf O Hf Hf O O O O O Hf O Hf O Hf O Hf Hf Hf O Hf O Hf O Hf O Hf O O Hf O O Hf O Hf O O O O O O Hf Hf Hf Hf O O O O Hf O O O O O O O O O Hf O O Mo O O O O V O O Mo Mo O V O O O O O O Mo Mo O O O O O O O O Mo O O", "tags": "1101011001111011100000001111101011110001110010010010100110011011100100011222211212221212111121121112121222112221121122111211122112222222111122121111111111111111111111111111111", "positions_angstrom": [[10.049, 4.194, 13.599], [2.987, -0.156, 17.842], [9.562, 9.841, 6.655], [10.332, 7.986, 12.102], [8.583, 8.67, 6.047], [10.559, 3.476, 12.24], [9.69, 2.536, 17.062], [3.155, 3.699, 8.21], [9.185, 4.072, 5.95], [2.57, 5.853, 11.278], [2.973, 0.387, 10.074], [1.34, 8.817, 10.071], [7.979, 7.776, 9.745], [2.905, 9.26, 7.942], [3.97, 8.499, 10.23], [5.399, 3.387, 9.844], [2.774, 9.365, 9.537], [1.441, 1.63, 7.645], [7.373, 2.01, 6.129], [2.531, 6.176, 7.66], [7.741, 3.559, 6.581], [5.068, 5.57, 7.939], [2.299, 7.861, 5.719], [6.284, 1.317, 8.401], [3.333, 0.747, 11.625], [1.336, 2.992, 9.969], [9.573, 7.54, 9.596], [1.964, 1.972, 16.858], [8.027, -0.32, 13.827], [8.574, 0.166, 7.672], [7.018, 7.72, 11.869], [7.752, 3.458, 8.236], [4.029, 8.357, 11.857], [6.742, 2.641, 9.223], [2.588, 1.409, 18.315], [5.749, 2.729, 11.325], [7.122, 0.737, 7.144], [2.515, 6.272, 6.042], [0.587, 4.054, 7.665], [3.478, 9.808, 12.413], [4.741, 1.541, 11.732], [3.572, 5.656, 10.038], [2.121, 0.061, 5.741], [1.067, 1.28, 6.076], [9.578, 7.327, 13.375], [4.037, 5.784, 5.565], [10.129, 0.573, 5.742], [1.115, 6.242, 10.672], [3.575, 5.255, 8.494], [0.416, 9.106, 7.166], [3.047, 5.773, 20.638], [7.108, 8.424, 6.746], [10.142, 5.808, 13.607], [5.492, 5.781, 6.379], [1.964, 9.177, 6.616], [7.651, 8.914, 10.905], [5.529, 8.044, 12.373], [1.657, 3.068, 8.382], [7.347, 8.009, 8.305], [1.502, 3.133, 11.574], [7.195, 6.615, 10.632], [6.373, 9.893, 6.586], [3.107, 7.059, 12.234], [2.455, 4.398, 11.988], [0.341, 7.664, 10.599], [0.985, 2.749, 5.367], [1.237, 5.369, 5.494], [7.227, 2.221, 10.749], [6.233, 7.219, 6.113], [6.572, 4.59, 6.053], [0.334, 4.105, 6.064], [7.97, 7.257, 13.09], [4.334, 8.934, 22.681], [2.625, 7.677, 24.576], [0.862, 2.744, 26.392], [4.374, 6.563, 24.863], [6.119, 5.157, 24.378], [1.006, 1.042, 22.547], [4.263, 1.006, 22.669], [7.878, -0.063, 26.328], [6.043, -0.387, 22.309], [4.37, 2.748, 26.39], [0.868, -0.065, 26.334], [4.368, 1.312, 24.865], [6.496, 6.627, 18.057], [0.874, 6.56, 24.87], [9.533, 4.914, 22.209], [7.866, 2.746, 26.388], [1.421, 1.31, 19.378], [7.882, 8.844, 18.88], [0.824, 9.025, 22.635], [3.856, -0.007, 20.358], [9.616, 3.896, 25.965], [2.525, 8.42, 21.0], [6.157, 4.924, 22.287], [2.612, -0.1, 24.38], [9.65, -0.325, 22.306], [1.144, 6.895, 19.161], [7.919, 2.203, 21.031], [2.616, 3.895, 25.965], [2.618, -0.459, 22.317], [6.118, 2.428, 24.57], [0.679, 7.558, 21.105], [4.366, 5.187, 26.331], [0.864, 1.31, 24.863], [4.38, 7.996, 26.392], [7.886, 7.718, 20.957], [0.901, 6.28, 22.649], [6.119, 3.897, 25.959], [7.873, 7.996, 26.389], [6.124, 7.68, 24.568], [4.309, 7.514, 21.168], [0.759, 3.832, 22.425], [9.617, 5.156, 24.384], [2.673, 4.635, 22.303], [2.637, 2.909, 21.174], [9.627, 9.148, 25.961], [9.627, 7.678, 24.576], [4.565, 3.699, 22.386], [1.254, 4.065, 19.218], [7.902, 1.059, 22.761], [0.878, 7.993, 26.397], [4.432, 6.24, 22.737], [4.479, 2.192, 20.866], [0.66, 2.41, 20.876], [7.869, 1.312, 24.859], [6.127, 9.145, 25.96], [7.767, 6.367, 22.682], [5.86, 3.785, 12.54], [6.121, -0.097, 24.378], [7.865, 5.189, 26.337], [7.874, 6.563, 24.864], [4.37, -0.063, 26.333], [2.615, 2.424, 24.58], [9.622, -0.097, 24.373], [2.61, 5.152, 24.382], [4.263, 4.89, 18.472], [9.645, 8.809, 20.76], [9.453, 6.314, 20.777], [7.85, 9.059, 22.458], [0.868, 5.185, 26.342], [2.625, 9.146, 25.965], [9.807, 8.314, 14.648], [9.616, 2.43, 24.571], [6.211, 8.131, 17.079], [7.562, 8.381, 15.953], [8.53, 3.734, 13.913], [6.197, 6.12, 20.539], [7.768, 3.751, 22.453], [4.211, 9.69, 18.858], [7.898, 1.431, 19.01], [5.71, 9.804, 17.863], [0.37, 2.099, 15.974], [6.684, 3.847, 14.237], [9.58, 1.034, 20.856], [8.794, 9.74, 15.114], [4.903, 7.806, 16.091], [10.132, -0.171, 18.147], [4.069, 8.039, 18.966], [9.454, 3.551, 20.642], [6.862, 4.046, 17.78], [6.247, 5.256, 15.046], [2.151, 5.48, 18.75], [8.448, 10.445, 18.235], [6.112, 3.609, 20.327], [6.165, 2.542, 15.158], [6.19, 1.052, 20.912], [2.162, 1.755, 12.159], [5.993, 8.644, 20.819], [8.063, 0.226, 16.444], [3.917, 2.132, 18.843], [2.177, 5.512, 17.058], [5.95, 4.92, 18.889], [10.298, 0.6, 15.201], [0.478, 3.507, 14.776]]}, "run_times": ["melt and quench of 2 cells with the learned potential PET-MAD, 64 runs (175 atoms): 3,344 to 6,126 s each on 4 vCPUs (AMD EPYC, Intel Xeon).", "r²SCAN relaxation, 128 runs (175 atoms): 108 to 1,922 s each on 16 vCPUs (AMD EPYC, Intel Xeon).", "HSE06 single point, 3 runs (175 atoms): 608 to 1,364 s each on 16 vCPUs (AMD EPYC, Intel Xeon)."]}